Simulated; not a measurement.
{"formula": "RbLa2Cl6", "space_group": "C2/c", "property": "magnetic ground state among collinear orders", "method": {"name": "r²SCAN+rVV10", "program": "dft", "known_error": "On oxides and halides that come out as metals without a U in our tests, it told rightly whether a magnet has a net moment or is an antiferromagnet in 25 of 44, and gave moments to 32 of 38 that have no magnetic order. Its competing phases and elements may have used any of our builds. Put on one zero, their energies agreed within 0.13 meV per atom in nine of ten, but about one magnetic run in fifty ended in another state."}, "notes": ["The moments are spins alone, and a site's is that within a sphere whose radius is about 0.4 of its atom's shortest bond.", "Without a U, r²SCAN+rVV10 can turn an insulating oxide or halide with moments into a metal.", "r²SCAN+rVV10 can give a metal moments that are too large, or that the real one lacks, and can choose the wrong order."], "caution": "Some of these results are doubtful; see the notes after them.", "values": {"magnetic_order": "antiferromagnetic", "kind_of_order_is_decided_in_this_method": true, "net_moment_μB_per_formula_unit": 0.0, "site_moments_μB": {"La": [0.2, -0.2]}, "list_of_orders": [{"order": "the ground state's order (spins opposed in all of the La–La pairs at 4.91 Å and all at 7.77 Å)", "energy_meV_per_magnetic_atom": -1.2}, {"order": "spins opposed in all of the La–La pairs at 4.91 Å and none at 7.77 Å", "energy_meV_per_magnetic_atom": -1.1}, {"order": "spins opposed in none of the La–La pairs at 4.91 Å and all at 7.77 Å", "energy_meV_per_magnetic_atom": -0.5}, {"order": "parallel spins", "energy_meV_per_magnetic_atom": 0}]}, "structure": {"cell": {"a": 16.963, "b": 9.015, "c": 7.569, "beta": 102.66}, "sites": [["Rb", "4e", 0, 0.2205, 0.25], ["La", "8f", 0.2348, 0.4992, 0.1175], ["Cl", "8f", 0.1076, 0.4885, 0.8051], ["Cl", "8f", 0.1675, 0.1838, 0.5807], ["Cl", "8f", 0.1689, 0.1849, 0.0887]], "relaxed_in": "r²SCAN+rVV10", "starting_structure": "a calculated one from the Alexandria database"}, "ground_state": {"method": "r²SCAN+rVV10", "program": "dft", "energy_above_hull_meV_per_atom": 56}, "notes_on_the_results": {"notes": ["By their coarse meshes of k-points, the list's energies can be several meV off.", "Spins are parallel out to 3.78 Å, and opposed in all of the La–La pairs at 4.91 Å. The spins form alternating (110) layers, 3.7 to 4.2 Å apart.", "This is the lowest state found from 11 collinear starts. The list's distances and energies, per La, are from rougher runs with fewer k-points, on the structure relaxed from parallel spins. With the full k-points, and relaxed only where that promised a gain, this state lies 4.5 meV per La below parallel spins. Relaxing this order promised next to no gain, so its structure is the one to which the parallel start relaxed. The list leaves out the state without moments, which lies at +20."]}}